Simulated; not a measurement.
{"formula": "K2Sb2TeSe3", "space_group": "P1", "property": "Mössbauer parameters", "of": {"nucleus": "121Sb"}, "method": {"name": "r²SCAN+rVV10", "program": "dft", "known_error": "In our tests its isomer shifts missed 16 measured ones by 0.5 mm/s on average, and its quadrupole couplings missed 83 measured ones of various elements, three of them Sb's, by 10% in the median."}, "notes": ["The parameters are for atoms at rest. Velocities are for the γ ray of 37.13 keV. The coupling is eQVzz, for the ground level's tabulated quadrupole moment Q of −543 mb (Stone, IAEA, INDC(NDS)-0833, 2021). A site's number counts its element's sites in the structure's order.", "The isomer shift is against InSb, from the density at the nucleus by a straight line that is fitted to the measured shifts of 16 sites. In our tests that line put InSb itself at +0.47 mm/s, and not at zero. How well it ranks similar crystals hasn't been tested.", "Spin–orbit coupling is left out, which can move the gradients at and beside Sb and Te. In our tests it moved some heavy elements' by next to nothing, and Bi's in Bi₂Se₃ by over half.", "Where the asymmetry is near 1, the signs and Vzz's axis say little.", "The remaining notes are on the crystal's structure and ground state.", "The gap in r²SCAN+rVV10 is typically 20 to 30% too narrow, by our tests."], "structure": {"cell": {"a": 6.496, "b": 6.709, "c": 7.331, "alpha": 113.27, "beta": 108.16, "gamma": 93.73}, "sites": [["K", "1a", 0, 0, 0], ["K", "1a", 0.3014, 0.7066, 0.4965], ["Sb", "1a", 0.5766, 0.4582, 0.0351], ["Sb", "1a", 0.7418, 0.272, 0.5069], ["Te", "1a", 0.3274, 0.2303, 0.5499], ["Se", "1a", 0.5228, 0.0788, 0.0461], ["Se", "1a", 0.7992, 0.6493, 0.4971], ["Se", "1a", 0.9461, 0.4856, 0.9753]], "relaxed_in": "r²SCAN+rVV10", "starting_structure": "a calculated one from the Open Quantum Materials Database"}, "values": {"sites": {"Sb1": {"isomer_shift_mm_per_s": -4.41, "quadrupole_coupling_mm_per_s": 8.61, "Vzz_1e21_V_per_m2": -19.6, "asymmetry": 0.63, "Vzz_axis": "at 50° to its shortest bond (to Se)"}, "Sb2": {"isomer_shift_mm_per_s": -4.61, "quadrupole_coupling_mm_per_s": 8.18, "Vzz_1e21_V_per_m2": -18.6, "asymmetry": 0.95, "Vzz_axis": "at 50° to its shortest bond (to Se)"}}, "mean_isomer_shift_mm_per_s": -4.51}, "ground_state": {"method": "r²SCAN+rVV10", "program": "dft", "energy_above_hull_meV_per_atom": 18, "magnetic_order": "none"}, "notes_on_the_results": {"notes": ["By Löwdin's projections, Sb1's valence shell holds 1.83 s and 2.62 p electrons, of which the p orbital along the axis of Vzz holds 1.00 electrons, and the two across it 0.81 each on average; Sb2's valence shell holds 1.84 s and 2.64 p electrons, of which the p orbital along the axis of Vzz holds 1.01 electrons, and the two across it 0.82 each on average. These counts move charge from anions to cations, so they compare only between sites with like neighbours, and to about 0.03 electron. In our tests an imbalance of under 0.2 electron followed the gradient poorly. In a few test crystals an s electron was worth about −19 mm/s of shift, and a p electron +1."]}, "run_times": {"this_property": ["r²SCAN+rVV10 single point with electric field gradients (8 atoms, 150 k-points): 23 s on 16 vCPUs (Intel Xeon).", "r²SCAN+rVV10 single point (8 atoms, 150 k-points): 13 s on 16 vCPUs (AMD EPYC).", "Together these used 9.6 vCPU-minutes."]}}